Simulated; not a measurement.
{"formula": "PBr7", "space_group": "Pnma", "property": "phonon spectrum", "method": {"name": "harmonic phonons by finite displacements in r²SCAN+rVV10", "program": "The DFT code for the forces and phonopy 4.13 for the interpolation, with our own scripts for the force constants and sums", "known_error": "In our tests of r²SCAN on insulators without moments, the highest optical frequency at Γ, without any longitudinal shift, was typically 1.3% from the measured one (91 crystals) and the entropy at 298 K 1.2% (62), with nine in ten within about 6 and 4%, but one soft polar mode was 30% too low."}, "notes": ["The force constants are from frozen waves at 8 distinct wavevectors, on a superlattice that is at least 15 Å across.", "The LO–TO splitting is from Born charges and ε∞ found by perturbation theory with r²SCAN.", "The optical frequencies at Γ are without the shift of the longitudinal modes.", "The sums over the modes are given whether or not the crystal survives to each temperature, and leave out anharmonicity and thermal expansion.", "An instability between the calculated wavevectors could be missed, as could a weak one to a uniform strain.", "The Debye temperature is that of a Debye spectrum with the same mean frequency, and can lie far from the usual one, which rests on the sound waves.", "The dispersion's lines are in the reciprocal axes of the conventional cell, and run from Γ up to the wave that doubles the primitive cell. A point with * is interpolated, which is least sure for the lowest branches, and can make a real mode imaginary. At ζ = 0 the longitudinal modes have their shift for that direction. Only the lowest and the highest modes are listed, and … stands for the rest.", "Wavevectors q are in the reciprocal axes of the conventional cell.", "The remaining notes are on the crystal's structure and ground state.", "The gap of a halide in r²SCAN+rVV10 is typically 25 to 35% too narrow, by our tests."], "values": {"has_imaginary_modes": false, "highest_frequency_cm-1": 485, "optical_frequencies_at_gamma_cm-1": [17, 19, 22, 25, 27, 30, 31, 31, 32, 34, 35, 38, 38, 40, 43, 44, 44, 45, 48, 49, 50, 53, 54, 54, 54, 54, 57, 58, 59, 61, 62, 63, 65, 67, 71, 72, 73, 74, 76, 77, 79, 91, 93, 96, 96, 98, 101, 102, 102, 102, 103, 105, 106, 106, 106, 107, 108, 110, 113, 115, 117, 125, 127, 127, 129, 144, 146, 148, 150, 152, 153, 160, 161, 215, 216, 216, 217, 230, 232, 232, 240, 454, 457, 458, 459, 460, 460, 462, 462, 471, 477, 479, 479], "highest_longitudinal_frequency_at_gamma_cm-1": 483, "frequencies_at_zone_boundary_cm-1": {"q = (0, 0, 1/2)": [12, 12, 13, 13, 22, 22, 24, 24, 30, 30, 34, 34, 36, 36, 39, 39, 39, 39, 40, 40, 46, 46, 49, 49, 52, 52, 54, 54, 57, 57, 57, 57, 63, 63, 64, 64, 72, 72, 73, 73, 73, 73, 81, 81, 92, 92, 97, 97, 98, 98, 102, 102, 103, 103, 105, 105, 108, 108, 111, 111, 114, 114, 115, 115, 126, 126, 128, 128, 147, 147, 148, 148, 153, 153, 160, 160, 216, 216, 217, 217, 232, 232, 236, 236, 455, 455, 459, 459, 459, 459, 462, 462, 477, 477, 478, 478], "q = (0, 1/2, 0)": [15, 15, 18, 18, 21, 21, 24, 24, 27, 27, 33, 33, 38, 38, 38, 38, 44, 44, 45, 45, 47, 47, 50, 50, 51, 51, 54, 54, 58, 58, 61, 61, 62, 62, 63, 63, 67, 67, 73, 73, 76, 76, 79, 79, 92, 92, 94, 94, 95, 95, 99, 99, 100, 100, 103, 103, 108, 108, 109, 109, 115, 115, 117, 117, 134, 134, 135, 135, 145, 145, 147, 147, 155, 155, 156, 156, 215, 215, 220, 220, 226, 226, 228, 228, 456, 456, 457, 457, 459, 459, 470, 470, 473, 473, 474, 474], "q = (0, 1/2, 1/2)": [16, 16, 18, 18, 20, 20, 25, 25, 30, 30, 31, 31, 39, 39, 39, 39, 41, 41, 45, 45, 46, 46, 50, 50, 52, 52, 52, 52, 56, 56, 62, 62, 63, 63, 64, 64, 69, 69, 71, 71, 75, 75, 80, 80, 93, 93, 93, 93, 96, 96, 98, 98, 100, 100, 102, 102, 107, 107, 110, 110, 114, 114, 118, 118, 133, 133, 135, 135, 144, 144, 148, 148, 155, 155, 156, 156, 216, 216, 220, 220, 227, 227, 227, 227, 456, 456, 458, 458, 458, 458, 471, 471, 471, 471, 476, 476], "q = (1/2, 0, 0)": [18, 18, 21, 21, 22, 22, 30, 30, 35, 35, 35, 35, 38, 38, 40, 40, 40, 40, 43, 43, 44, 44, 45, 45, 50, 50, 52, 52, 53, 53, 58, 58, 58, 58, 63, 63, 73, 73, 74, 74, 74, 74, 78, 78, 92, 92, 96, 96, 99, 99, 101, 101, 103, 103, 105, 105, 108, 108, 109, 109, 112, 112, 122, 122, 126, 126, 128, 128, 145, 145, 148, 148, 153, 153, 161, 161, 219, 219, 225, 225, 230, 230, 235, 235, 455, 455, 456, 456, 460, 460, 464, 464, 472, 472, 485, 485], "q = (1/2, 0, 1/2)": [19, 19, 19, 19, 21, 21, 26, 26, 34, 34, 35, 35, 36, 36, 40, 40, 41, 41, 47, 47, 47, 47, 49, 49, 49, 49, 50, 50, 56, 56, 58, 58, 58, 58, 59, 59, 74, 74, 74, 74, 76, 76, 77, 77, 92, 92, 96, 96, 100, 100, 100, 100, 104, 104, 106, 106, 107, 107, 108, 108, 112, 112, 121, 121, 127, 127, 127, 127, 146, 146, 147, 147, 153, 153, 161, 161, 218, 218, 228, 228, 231, 231, 232, 232, 455, 455, 459, 459, 460, 460, 460, 460, 474, 474, 485, 485], "q = (1/2, 1/2, 0)": [20, 20, 20, 20, 31, 31, 31, 31, 34, 34, 34, 34, 39, 39, 39, 39, 42, 42, 42, 42, 46, 46, 46, 46, 52, 52, 52, 52, 55, 55, 55, 55, 65, 65, 65, 65, 68, 68, 68, 68, 76, 76, 76, 76, 94, 94, 94, 94, 97, 97, 97, 97, 102, 102, 102, 102, 109, 109, 109, 109, 115, 115, 115, 115, 133, 133, 133, 133, 146, 146, 146, 146, 155, 155, 155, 155, 218, 218, 218, 218, 228, 228, 228, 228, 455, 455, 455, 455, 464, 464, 464, 464, 477, 477, 477, 477], "q = (1/2, 1/2, 1/2)": [23, 23, 23, 23, 28, 28, 28, 28, 34, 34, 34, 34, 37, 37, 37, 37, 43, 43, 43, 43, 45, 45, 45, 45, 53, 53, 53, 53, 55, 55, 55, 55, 65, 65, 65, 65, 70, 70, 70, 70, 75, 75, 75, 75, 94, 94, 94, 94, 98, 98, 98, 98, 101, 101, 101, 101, 109, 109, 109, 109, 115, 115, 115, 115, 133, 133, 133, 133, 146, 146, 146, 146, 155, 155, 155, 155, 218, 218, 218, 218, 228, 228, 228, 228, 455, 455, 455, 455, 463, 463, 463, 463, 477, 477, 477, 477]}, "dispersion_cm-1": {"(ζ, 0, 0)": {"ζ = 0": [0, 0, 0, 17, 19, 22, 25, 27, 30, 31, 31, 32, 34, 35, 38, 38, 40, "…", 462, 462, 471, 479, 479, 483], "ζ = 1/4*": [8, 10, 20, 22, 24, 24, 25, 26, 32, 33, 34, 35, 35, 36, 39, "…", 467, 471, 473, 483, 484], "ζ = 1/2": [18, 18, 21, 21, 22, 22, 30, 30, 35, 35, 35, 35, 38, 38, 40, 40, 40, 40, 43, 43, 44, 44, 45, 45, 50, 50, 52, 52, 53, 53, "…", 456, 456, 460, 460, 465, 465, 472, 472, 485, 485]}, "(0, ζ, 0)": {"ζ = 0": [0, 0, 0, 17, 19, 22, 25, 27, 30, 31, 31, 32, 33, 37, 38, 38, 40, "…", 462, 464, 471, 477, 479, 479], "ζ = 1/4*": [9, 12, 15, 15, 22, 22, 23, 23, 29, 29, 33, 34, 35, 38, 39, "…", 469, 472, 475, 475, 477], "ζ = 1/2": [15, 15, 18, 18, 21, 21, 24, 24, 27, 27, 33, 33, 38, 38, 38, 38, 44, 44, 45, 45, 47, 47, 50, 50, 51, 51, 54, 54, 58, 58, "…", 457, 457, 459, 459, 470, 470, 473, 473, 474, 474]}, "(0, 0, ζ)": {"ζ = 0": [0, 0, 0, 17, 19, 22, 25, 27, 30, 31, 32, 32, 33, 35, 38, 38, 40, "…", 462, 476, 477, 479, 479], "ζ = 1/4*": [6, 7, 12, 19, 19, 19, 24, 26, 30, 30, 32, 36, 36, 36, 36, "…", 462, 476, 477, 478, 479], "ζ = 1/2": [12, 12, 13, 13, 22, 22, 24, 24, 30, 30, 34, 34, 36, 36, 39, 39, 39, 39, 40, 40, 46, 46, 49, 49, 52, 52, 54, 54, 57, 57, 57, 57, "…", 459, 459, 459, 459, 462, 462, 477, 477, 478, 478]}}, "density_of_states": {"bin_width_cm-1": 25, "percent_of_modes": [6, 19, 18, 11, 13, 8, 4, 0, 4, 4, 0, 0, 0, 0, 0, 0, 0, 0, 10, 2]}, "mean_frequency_cm-1": 138, "mean_frequency_by_element_cm-1": {"P": 402, "Br": 101}, "debye_temperature_of_the_mean_frequency_K": 265, "widest_gap_cm-1": 214, "branch_groups": [{"branches": 44, "range_cm-1": [0, 83], "kinetic_energy_percent": {"Br": 97}}, {"branches": 24, "range_cm-1": [91, 136], "kinetic_energy_percent": {"Br": 99}}, {"branches": 8, "range_cm-1": [144, 162], "kinetic_energy_percent": {"Br": 94}}, {"branches": 8, "range_cm-1": [215, 240], "kinetic_energy_percent": {"Br": 100}}, {"branches": 12, "range_cm-1": [454, 485], "kinetic_energy_percent": {"P": 83, "Br": 17}}], "zero_point_energy_meV_per_atom": 25.7, "vibrational_free_energy_meV_per_atom": {"50 K": 23, "100 K": 14, "200 K": -17, "298 K": -59, "600 K": -231, "1000 K": -519}, "vibrational_entropy_J_per_K_mol_atoms": {"50 K": 11.2, "100 K": 22.4, "200 K": 36.6, "298 K": 45.7, "600 K": 62.5, "1000 K": 75.1}, "isochoric_heat_capacity_J_per_K_mol_atoms": {"50 K": 13.3, "100 K": 18.6, "200 K": 22.1, "298 K": 23.4, "600 K": 24.5, "1000 K": 24.8}, "isochoric_specific_heat_at_298_K_J_per_g_K": 0.317, "mean_on_site_force_constant_N_per_m": {"P": 333, "Br": 78}, "rms_displacement_along_one_axis_at_298_K_Å": {"P": 0.193, "Br": 0.22}, "rms_displacement_along_one_axis_at_0_K_Å": {"P": 0.054, "Br": 0.06}, "rms_displacement_by_axis_at_298_K_Å": {"P": {"a": 0.187, "b": 0.196, "c": 0.195}, "Br": {"a": 0.216, "b": 0.221, "c": 0.222}}}, "structure": {"cell": {"a": 9.432, "b": 7.595, "c": 14.328}, "sites": [["P", "4c", 0.1124, 0.25, 0.153], ["Br", "4c", 0.0708, 0.25, 0.3017], ["Br", "4c", 0.065, 0.25, 0.5232], ["Br", "4c", 0.0848, 0.25, 0.7985], ["Br", "4c", 0.3121, 0.25, 0.8766], ["Br", "4c", 0.4137, 0.25, 0.4223], ["Br", "8d", 0.2369, 0.0226, 0.1133]], "relaxed_in": "r²SCAN+rVV10", "starting_structure": "a measured one from the Crystallography Open Database"}, "ground_state": {"method": "r²SCAN+rVV10", "program": "dft", "energy_above_hull_meV_per_atom": 0, "magnetic_order": "none"}, "notes_on_the_results": {"notes": ["The zone's boundary is listed only where a wave doubles the cell. The softest mode there has 95% of its kinetic energy on Br, and moves the atoms mostly along a. Br moves furthest.", "The remaining notes are on the crystal's structure and ground state.", "Its volume ends 6% smaller than in the measured structure from which it began. The calculation leaves out thermal and zero-point expansion."]}, "run_times": {"this_property": ["r²SCAN+rVV10 single point, 125 runs: from 12 s (32 atoms, 32 k-points) to 97 s (64 atoms, 16 k-points) on 16 vCPUs, summing to 70 min.", "r²SCAN DFPT permittivity and Born charges with their ground state (32 atoms, 18 k-points, further k-points of its own for the field's response): 74 s on 16 vCPUs (Intel Xeon).", "phonopy, phonon spectrum and thermal properties from given force constants (32 atoms): 5 s on 4 vCPUs (AMD EPYC).", "phonopy, phonon density of states from given force constants (32 atoms): 2 s on 4 vCPUs (AMD EPYC).", "phonopy, phonon dispersion from given force constants (32 atoms): 2 s on 4 vCPUs (AMD EPYC).", "Together these used 19 vCPU-hours."]}}